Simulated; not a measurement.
{"formula": "ScNi2B", "space_group": "P6_222", "property": "relaxed structure and formation energy", "method": {"name": "r²SCAN", "program": "dft", "known_error": "On alloys and other crystals with few anions or none in our tests, it missed measured formation enthalpies by 0.05 eV per atom and volumes by 1.5% on average. Its competing phases and elements may have used any of our builds. Put on one zero, their energies agreed within 0.13 meV per atom in nine of ten, but about one magnetic run in fifty ended in another state."}, "notes": ["A learned potential took the relaxation's first steps, and DFT finished it. No distortion of lower symmetry was looked for, except any that an order of spins or orbitals brings, so the crystal may be unstable against one.", "The hull is built from a list of measured and predicted phases of these elements, in the same method. Most of those were relaxed by a learned potential and then loosely by DFT, which in a few left the potential's cell as it was.", "In our tests the cohesive energies of 22 transition metals missed by 0.4 eV per atom on average, and a compound carries its elements' errors in proportion.", "The formation energy is relative to hcp Sc (ferromagnetic in r²SCAN, unlike the real metal; the moments lower that metal by about 40 meV per Sc atom), ferromagnetic fcc Ni and α-rhombohedral B.", "Our list of phases has no other structure of this formula, so none was compared."], "caution": "Some of these results are doubtful; see the notes after them.", "values": {"formation_energy_eV_per_atom": -0.564, "energy_above_hull_meV_per_atom": 32, "cohesive_energy_eV_per_atom": 5.45, "band_gap_eV": 0.0, "states_at_fermi_level_per_eV_per_atom": 0.19, "unenhanced_sommerfeld_coefficient_mJ_per_K2_per_mol_of_atoms": 0.44, "density_g_per_cm3": 5.97, "volume_Å3_per_atom": 12.04, "magnetic_order": "none", "dimensions_of_bonding": 3, "is_polar": false, "nearest_neighbours_Å": {"Ni–B": 1.92, "Sc–B": 2.7}, "neighbours": {"Sc": "4 B at 2.70 Å, 10 Ni (4 at 2.70, 4 at 2.81 and 2 at 3.00 Å) and 4 Sc at 3.39 Å", "Ni": "2 B at 1.92 Å (124° apart), 3 Ni (1 at 2.40 and 2 at 2.65 Å) and 5 Sc (2 at 2.70, 2 at 2.81 and 1 at 3.00 Å)", "B": "4 Ni at 1.92 Å and 4 Sc at 2.70 Å [BNi₄Sc₄ triangular dodecahedron]"}, "lowest_mixture_of_other_formulas": [{"formula": "Sc3Ni7B2", "space_group": "P6_3/mmc", "share_of_atoms": 0.75, "formation_energy_eV_per_atom": -0.551, "structure_is_by_analogy": true}, {"formula": "ScB2", "space_group": "P6/mmm", "share_of_atoms": 0.159, "formation_energy_eV_per_atom": -0.903, "structure_is_from": "the Materials Project"}, {"formula": "Sc3Ni20B6", "space_group": "Fm-3m", "share_of_atoms": 0.091, "formation_energy_eV_per_atom": -0.429, "structure_is_from": "the Materials Project"}], "energy_above_that_mixture_meV_per_atom": 32}, "structure": {"cell": {"a": 4.847, "c": 7.1}, "sites": [["Sc", "3c", 0.5, 0, 0], ["Ni", "6i", 0.1428, 0.2856, 0], ["B", "3d", 0.5, 0, 0.5]], "relaxed_in": "r²SCAN", "before_relaxation": {"source": "a calculated one from the Alexandria database", "space_group": "P6_222", "cell": {"a": 4.884, "c": 7.159}, "sites": [["Sc", "3c", 0.5, 0, 0], ["Ni", "6i", 0.1433, 0.2866, 0], ["B", "3d", 0.5, 0, 0.5]]}}, "notes_on_the_results": {"notes": ["The states at the Fermi level are averaged over about 0.1 eV. Its bands overlap so little that this average may be what gives it most of them, so they and the Sommerfeld coefficient are only rough.", "The relaxed crystal is itself among the listed phases, one from Alexandria.", "No lower state came from starting with parallel spins.", "It has no gap, as the valence and conduction bands overlap, by at least 0.20 eV.", "Its bands, in r²SCAN, touch or overlap only slightly, and that functional can close a real gap."]}, "run_times": {"relaxation_and_ground_state": ["The learned potential PET-OMat, first guess at the structure, which DFT may not use (12 atoms): 8 s on 4 vCPUs (AMD EPYC).", "r²SCAN single point, 5 runs (12 atoms): from 10 s (320 k-points, light settings) to 26 s (320 k-points, spin-polarised, light settings) on 4 vCPUs (AMD EPYC), summing to 89 s.", "r²SCAN relaxation (12 atoms, 384 k-points, 4 steps): 10 s on 16 vCPUs (AMD EPYC).", "r²SCAN single point with band energies, 2 runs (12 atoms, 384 k-points): 13 s (bands at 152 k-points) and 28 s (bands at 406 k-points) on 16 vCPUs (AMD EPYC).", "r²SCAN single point with band energies (12 atoms, 384 k-points, bands at 44 k-points): 22 s on 4 vCPUs (AMD EPYC).", "Together these used 22 vCPU-minutes."]}}